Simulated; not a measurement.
{"formula": "CaRh2GaSn", "space_group": "P4/nmm", "property": "orbital make-up of the electronic states", "method": {"name": "r²SCAN, with Löwdin's projections of the states", "program": "our DFT code", "known_error": "In our tests on 61 crystals, our DFT code and VASP agreed within 0.05 eV on a centre and 1 point on a share nine times in ten, but another choice of orbitals often changes a share by 10 to 60% of itself, and typically moves a centre by 0.1 eV, or by 0.3 for an early metal's d and 0.7 for a metal's p."}, "notes": ["Our DFT code projects the states on free atoms' orbitals, made orthogonal by Löwdin's method, and our own script averages over energy, so counts and shares are approximate.", "A shell's centre is the mean energy of the middle 80% of its filled states, over all its element's atoms, and its marks are the means around their 10% and 90% points. Its count includes its share of the bonds, so a formally empty shell has one too.", "Energies are from the Fermi level, and states are counted down to −12 eV, or −17 for Ga 4s, Ga 4p, Sn 5s and Sn 5p. A shell may have gaps between its marks, so its centre is a mean and needn't be a level. Weight in a distant band can pull a mark far out, and the centre too.", "Densities of states are of both spins, and are converged to about 5%, except beside narrow peaks and in dips. Those at the Fermi level are averaged over about 0.1 eV, so beside a steep edge they take in its tail.", "The rest of the states lies in shells that aren't named, such as most elements' outer s, or in no orbital, as between the atoms. Most metals' empty p shells aren't projected on, so their neighbours' counts and shares take in part of that weight.", "The empty d shell of Ca is projected on for the shares, and not for the counts.", "The d shell of Ca is wide enough to take in part of the neighbours' states, so its weight at the Fermi level can be too high.", "These states are calculated without spin–orbit coupling, which would split Sn 5p."], "values": {"filled_shells": {"Rh 4d": {"electrons_per_atom": 8.6, "centre_eV": -2.37, "lower_mark_eV": -4.1, "upper_mark_eV": -1.2}, "Ga 4s": {"electrons_per_atom": 1.3, "centre_eV": -6.8, "lower_mark_eV": -7.9, "upper_mark_eV": -3.3}, "Ga 4p": {"electrons_per_atom": 2.2, "centre_eV": -2.85, "lower_mark_eV": -4.4, "upper_mark_eV": -0.6}, "Sn 5s": {"electrons_per_atom": 1.4, "centre_eV": -7.99, "lower_mark_eV": -10.2, "upper_mark_eV": -3.1}, "Sn 5p": {"electrons_per_atom": 2.7, "centre_eV": -3.52, "lower_mark_eV": -7.2, "upper_mark_eV": -0.7}}, "states_at_the_fermi_level_per_eV_per_atom": 0.5, "mean_states_per_eV_per_atom_in_ranges_from_the_fermi_level": {"−1.5 to 0 eV": 0.59, "−0.3 to 0 eV": 0.46, "0 to 0.3 eV": 0.44, "0 to 1.5 eV": 0.44}, "shares_at_the_fermi_level_percent": {"Rh 4d": 39, "Sn 5p": 19, "Ga 4p": 18, "Ca 3d": 11, "Sn 5s": 3, "Ga 4s": 2, "the rest": 9}, "states_at_the_fermi_level_per_eV_per_atom_of_its_element": {"Ca 3d": 0.28, "Rh 4d": 0.48, "Ga 4s": 0.042, "Ga 4p": 0.44, "Sn 5s": 0.064, "Sn 5p": 0.47}}, "structure": {"origin_choice": 2, "cell": {"a": 4.415, "c": 10.062}, "sites": [["Ca", "2c", 0.25, 0.25, 0.2225], ["Rh", "2a", 0.75, 0.25, 0], ["Rh", "2c", 0.25, 0.25, 0.6433], ["Ga", "2c", 0.25, 0.25, 0.8878], ["Sn", "2b", 0.75, 0.25, 0.5]], "relaxed_in": "r²SCAN", "starting_structure": "a calculated one from the Open Quantum Materials Database"}, "ground_state": {"method": "r²SCAN", "program": "our DFT code", "energy_above_hull_meV_per_atom": 47, "magnetic_order": "none"}, "notes_on_the_results": {"notes": ["Within 1.5 eV of the Fermi level the density of states, per eV and atom and averaged over about 0.1 eV, is highest (1.15) at −1.30 eV. Within 1.5 eV of the Fermi level it is lowest (0.31) at +0.40 eV."]}, "run_times": {"this_property": ["Our DFT code, r²SCAN single point with density of states, 2 runs (10 atoms, 256 k-points, 1,575-point k-mesh for the density of states): 24 to 25 s each on 16 vCPUs (Intel Xeon).", "Of these, the runs added for the analysis of the shells (methods run: r²SCAN) used 6.4 vCPU-minutes.", "Of these, the runs added for the analysis of the Fermi level (methods run: r²SCAN) used 6.7 vCPU-minutes.", "A calculation may also rest on runs that weren't added for it."]}}